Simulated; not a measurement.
{"formula": "Ca6Mg3Ag", "space_group": "P2_1/m", "property": "relaxed structure and formation energy", "method": {"name": "r²SCAN", "program": "dft", "known_error": "On alloys and other crystals with few anions or none in our tests, it missed measured formation enthalpies by 0.05 eV per atom and volumes by 1.5% on average. Its competing phases and elements may have used any of our builds. Put on one zero, their energies agreed within 0.13 meV per atom in nine of ten, but about one magnetic run in fifty ended in another state."}, "notes": ["The hull is built from a list of measured and predicted phases of these elements, in the same method. Most of those were relaxed by a learned potential and then loosely by DFT, which in a few left the potential's cell as it was.", "In our tests the cohesive energies of 22 transition metals missed by 0.4 eV per atom on average, and a compound carries its elements' errors in proportion.", "The states at the Fermi level are averaged over about 0.1 eV.", "A label such as Ca1 counts that element's sites, in the structure's order.", "The formation energy is relative to fcc Ca, hcp Mg and fcc Ag.", "Our list of phases has no other structure of this formula, so none was compared."], "values": {"formation_energy_eV_per_atom": -0.08, "energy_above_hull_meV_per_atom": 53, "cohesive_energy_eV_per_atom": 2.13, "band_gap_eV": 0.0, "states_at_fermi_level_per_eV_per_atom": 0.88, "unenhanced_sommerfeld_coefficient_mJ_per_K2_per_mol_of_atoms": 2.07, "density_g_per_cm3": 2.16, "volume_Å3_per_atom": 32.33, "magnetic_order": "none", "dimensions_of_bonding": 3, "is_polar": false, "nearest_neighbours_Å": {"Ca–Ag": 3.07, "Mg–Mg": 3.2, "Ca–Mg": 3.3}, "neighbours": {"Ca1": "7 Mg at 3.30 to 3.80 Å and 5 Ca at 3.60 to 3.83 Å [anticuboctahedron]", "Ca2": "3 Ag (1 at 3.21 and 2 at 3.40 Å), 4 Mg (1 at 3.31, 2 at 3.69 and 1 at 3.73 Å) and 7 Ca at 3.51 to 4.22 Å", "Ca3": "4 Mg (2 at 3.47, 1 at 3.54 and 1 at 3.63 Å) and 8 Ca at 3.72 to 4.22 Å", "Ca4": "1 Ag at 3.12 Å, 3 Mg (1 at 3.42 and 2 at 3.64 Å) and 7 Ca at 3.72 to 4.02 Å", "Ca5": "3 Ag (1 at 3.12 and 2 at 3.27 Å), 3 Mg (1 at 3.36 and 2 at 3.79 Å) and 7 Ca at 3.51 to 4.13 Å", "Ca6": "1 Ag at 3.07 Å, 5 Mg at 3.35 to 3.72 Å and 6 Ca at 3.69 to 4.02 Å [distorted anticuboctahedron]", "Mg1": "3 Mg (1 at 3.20 and 2 at 3.46 Å) and 8 Ca at 3.30 to 3.80 Å", "Mg2": "1 Mg at 3.20 Å and 9 Ca at 3.47 to 3.72 Å", "Mg3": "9 Ca at 3.36 to 3.73 Å and 2 Mg at 3.46 Å", "Ag": "8 Ca at 3.07 to 3.40 Å"}, "shortest_distances_of_other_pairs_Å": {"Ag–Ag": 3.9}, "lowest_mixture_of_other_formulas": [{"formula": "Ca4MgAg", "space_group": "F-43m", "share_of_atoms": 0.6, "formation_energy_eV_per_atom": -0.155, "structure_is_by_analogy": true}, {"formula": "CaMg2", "space_group": "P6_3/mmc", "share_of_atoms": 0.3, "formation_energy_eV_per_atom": -0.131, "structure_is_from": "the Materials Project"}, {"formula": "Ca", "share_of_atoms": 0.1}], "energy_above_that_mixture_meV_per_atom": 53}, "structure": {"cell": {"a": 9.534, "b": 5.671, "c": 12.849, "beta": 111.46}, "sites": [["Ca", "2e", 0.0048, 0.25, 0.4151], ["Ca", "2e", 0.2624, 0.25, -0.0012], ["Ca", "2e", 0.364, 0.25, 0.3469], ["Ca", "2e", 0.3808, 0.25, 0.6475], ["Ca", "2e", 0.6462, 0.25, 0.168], ["Ca", "2e", 0.8179, 0.25, 0.8477], ["Mg", "2e", 0.0738, 0.25, 0.7256], ["Mg", "2e", 0.7389, 0.25, 0.542], ["Mg", "2e", 0.9831, 0.25, 0.1404], ["Ag", "2e", 0.5339, 0.25, 0.9077]], "relaxed_in": "r²SCAN", "before_relaxation": {"source": "a calculated one from the Alexandria database", "space_group": "P2_1/m", "cell": {"a": 9.541, "b": 5.695, "c": 12.67, "beta": 110.77}, "sites": [["Ca", "2e", 0.0111, 0.25, 0.4157], ["Ca", "2e", 0.2626, 0.25, 0.0001], ["Ca", "2e", 0.3609, 0.25, 0.341], ["Ca", "2e", 0.3887, 0.25, 0.6431], ["Ca", "2e", 0.6482, 0.25, 0.1736], ["Ca", "2e", 0.8244, 0.25, 0.8434], ["Mg", "2e", 0.0831, 0.25, 0.7232], ["Mg", "2e", 0.7356, 0.25, 0.539], ["Mg", "2e", 0.9789, 0.25, 0.1369], ["Ag", "2e", 0.5379, 0.25, 0.906]]}}, "notes_on_the_results": {"notes": ["DFT reaches this structure both by itself and after a learned potential has taken the relaxation's first steps. No distortion of lower symmetry was looked for, except any that an order of spins or orbitals brings, so the crystal may be unstable against one.", "No lower state came from starting with parallel or opposed spins. The relaxation ended with a net 0.20 μB in its cell of 20 atoms, which counts as only a trace, so the final run had no spin."]}, "run_times": {"relaxation_and_ground_state": ["The learned potential PET-MAD, first guess at the structure, which DFT may not use (20 atoms): 15 s on 4 vCPUs (AMD EPYC).", "r²SCAN single point, 2 runs (20 atoms, 18 k-points, spin-polarised): 72 to 77 s each on 4 vCPUs (Intel Xeon).", "r²SCAN single point, 12 runs (20 atoms): from 9 s (48 k-points, light settings) to 85 s (48 k-points, spin-polarised, light settings) on 16 vCPUs, summing to 6.1 min.", "r²SCAN relaxation, 3 runs (20 atoms, spin-polarised, 4 steps): from 25 s (32 k-points) to 2.0 min (60 k-points) on 16 vCPUs, summing to 3.1 min.", "r²SCAN single point with band energies (20 atoms, 72 k-points, bands at 134 k-points): 48 s on 16 vCPUs (Intel Xeon).", "Together these used 2.9 vCPU-hours."]}}